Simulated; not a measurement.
{"material": "amorphous MgAl₂O₄", "defect": "interstitial Ag", "method": "These results are calculated by density functional theory, in the hybrid HSE06 unless a key names another functional. The film is modelled by 6 periodic cells, with no surface, which were chosen from 8 for a low energy and a wide gap. First the learned potential PET-MAD-S 1.6 quenched them from the melt at about 60 K/ps, with springs to keep hot anions from pairing. r²SCAN then aged each by keeping whichever of over 100 local disturbances lowered it, and r²SCAN+rVV10 relaxed it to zero stress. Plain r²SCAN then relaxed its atoms once more. Each site is a random hollow of a cell. The film only relaxes about the defect, and isn't melted or annealed with it, so an impurity that was there during growth may be bonded otherwise. The search can move the defect by a bond or more, and to another place at each charge. Our plane-wave PAW DFT code relaxed each charge at fixed volume and spin, first in r²SCAN (500 eV) from distorted starts and from the neighbouring charges' structures, and then in HSE06 (450 eV) from the best of those, and at some sites also from the bond that two holes make in the cell with nothing added, at the k-point (¼, ¼, ¼), with Γ too for the band edges. Spin–orbit coupling and zero-point motion are left out. Charged cells have Kumagai and Oba's correction, and vertical levels that of Gake et al., both in our own code, with the film's dielectric constants from perturbation theory in r²SCAN, at Γ in one to three of its cells. A carrier that is trapped away from the defect gets a point charge of its own, even in a neutral cell. Where such a neutral has one pair and no spin, the defect's point charge is shifted by the dipole of the ions' moves. With a distant carrier the correction is rough, and can be off by more than the error stated below.", "known_error": "In our tests, mostly on vacancies, H and main-group guests in oxides and nitrides, a site's thermodynamic level in HSE06 moved by 0.05 eV in VASP at the same structures (root mean square), by 0.2 in a cell four times as large, and by 0.2 with 60% more starts, which moved a mean of six sites by 0.1. Most hardly moved, and a few by 1 eV or more. Those starts moved HSE06's vertical levels by 0.4 eV, and formation energies in both HSE06 and r²SCAN by 0.2, apart from two sites in Si₃N₄. Where we compared them, HSE06's gaps of such cells lay from about 1.5 eV under measured ones (SiO₂ and AlN) to about 1 over (Nb₂O₅), so whether a level near an edge is in a real film's gap isn't settled.", "check_against_measurements": "In HSE06, eleven vertical levels in amorphous oxides were 0.9 eV from measured absorption, photoemission and detrapping energies (root mean square), which misses our bar of 0.6, though an absorption also has the attraction that these leave out. The error in a change was 1.2 eV, against 2.1 for predicting none. HSE06's thermodynamic levels in two silicate glasses failed against redox potentials in melts: under 80% of pairs were in order, and changes were worse than predicting none. A melt compensates each charge and these cells don't, and the errors follow the defect's charge, by about 1 eV for each unit.", "definitions": "A level is the Fermi level at which two relaxed charges are equal in energy, whatever barrier lies between them. A vertical level keeps the atoms of its first charge, and has no attraction between electron and hole. Each method's edges are its own highest filled and lowest empty levels of the same cell with nothing added. They can be tail states, and they and the film's own traps can lie on the miscoordinated atoms that a fast quench leaves. U is the level at which a charge gains an electron less that at which it loses one. It is given only at sites where every carrier is on or beside the defect, and the spin on the Ag changes in both steps with no bond between anions made or broken, so its mean needn't be the difference of the mean levels. A carrier counts as spread if under about half of it lies in a sphere of 15 atoms' volume. So small a cell can't hold a shallow, hydrogen-like state. A state with no unpaired electron is spin-restricted. Each method has its own state of each charge, which is the lowest that it found before any correction, except that one with a spread carrier has to be 0.7 eV lower to count, and one with a carrier trapped elsewhere 0.5 eV. Charges that weren't tried can be lower, as the film itself can trap further carriers. A bond is any contact within 0.45 Å of the covalent radii's sum that no third atom bridges at over 80°. But two cations, or two anions, that have two N or O neighbours in common count as bonded only if they share a filled orbital near the gap. Formation energies have the Fermi level at the method's own valence edge, and exchange atoms with fcc Ag. They leave out what the glass itself gained, where undoing the defect shows a gain. If the Ag held all the change, its formal valence would be the charge. An atom's spin or share is that in its Voronoi cell. Where a state lists contacts between the film's cations, two that have an N or O neighbour in common appear only if they share a filled orbital near the gap. A real bond can be missing from that list.", "charges_tried": ["+3", "+2", "+1", "0", "−1"], "site": "1 of 6", "place_angstrom": [7.36, 3.56, 2.34], "the_host_cells_atoms_by_number_of_bonds_in_r2scan": {"Al": {"4": 15, "5": 14, "6": 1}, "Mg": {"4": 8, "5": 6, "6": 1}, "O": {"2": 1, "3": 34, "4": 25}}, "structure_before_relaxing_made_from_the_r2scan_host": {"lattice_angstrom": [[10.447, 0.019, -0.04], [0.021, 10.266, 0.181], [-0.04, 0.179, 10.483]], "positions_angstrom": {"Al1": [1.26, 9.81, 3.85], "Al2": [0.5, 5.47, 6.06], "Al3": [0.88, 9.59, 0.73], "Al4": [9.5, 1.02, 5.87], "Al5": [7.28, 7.59, 9.92], "Al6": [8.82, 6.41, 8.09], "Al7": [5.81, 3.59, 3.94], "Al8": [3.01, 1.25, 1.59], "Al9": [2.69, 9.31, 6.82], "Al10": [2.61, 4.46, 4.42], "Al11": [8.78, 2.96, 1.05], "Al12": [8.59, 1.31, 3.38], "Al13": [6.08, 1.05, 8.55], "Al14": [-0.02, 8.35, 6.32], "Al15": [10.11, 1.51, 8.99], "Al16": [6.67, 5.59, 6.21], "Al17": [2.53, 4.34, 1.5], "Al18": [4.44, 6.99, 9.82], "Al19": [10.18, 4.74, 2.85], "Al20": [4.85, 5.85, 2.76], "Al21": [2.59, 7.57, 1.63], "Al22": [6.97, 7.8, 2.28], "Al23": [10.04, 7.88, 3.13], "Al24": [8.16, 9.79, 7.99], "Al25": [4.93, 3.29, 6.98], "Al26": [8.31, 9.95, 0.69], "Al27": [6.52, 5.01, 0.51], "Al28": [3.02, 1.26, 8.93], "Al29": [1.56, 2.87, 6.96], "Al30": [5.95, 0.3, 2.87], "Mg31": [8.68, 3.75, 5.47], "Mg32": [3.55, 6.3, 6.71], "Mg33": [9.9, 6.55, 0.6], "Mg34": [7.75, 8.5, 5.01], "Mg35": [5.0, 9.57, 0.45], "Mg36": [0.29, 4.43, 9.39], "Mg37": [1.4, 7.34, 9.02], "Mg38": [5.56, 8.5, 7.25], "Mg39": [3.33, 4.59, 9.17], "Mg40": [4.09, 8.54, 4.29], "Mg41": [5.49, 2.54, 1.22], "Mg42": [0.75, 2.35, 4.04], "Mg43": [7.63, 3.83, 8.84], "Mg44": [6.4, 1.0, 5.35], "Mg45": [3.48, 1.31, 4.71], "O46": [8.1, 4.94, 7.19], "O47": [8.33, 7.61, 3.38], "O48": [6.29, 2.11, 3.04], "O49": [1.29, 7.9, 0.38], "O50": [3.16, 6.56, 8.63], "O51": [5.9, 4.55, 2.19], "O52": [6.51, 10.25, 7.29], "O53": [3.9, 7.97, 0.52], "O54": [0.26, 6.43, 2.46], "O55": [2.41, 2.96, 5.32], "O56": [3.41, 2.98, 7.92], "O57": [8.26, 8.09, 8.47], "O58": [1.31, 1.8, 8.44], "O59": [5.7, 8.05, 9.17], "O60": [10.15, 0.65, 4.17], "O61": [3.54, 2.92, 1.36], "O62": [8.13, 1.91, 5.16], "O63": [8.53, 8.11, 0.65], "O64": [0.98, 4.48, 7.48], "O65": [10.07, 4.85, 4.65], "O66": [2.24, 0.46, 0.18], "O67": [4.96, 10.26, 4.51], "O68": [8.47, 1.17, 1.51], "O69": [6.98, 4.56, 4.82], "O70": [6.47, 6.74, 0.97], "O71": [3.47, 0.06, 7.75], "O72": [7.61, 5.84, 9.54], "O73": [6.65, 9.45, 1.67], "O74": [9.95, 10.44, 10.28], "O75": [6.72, 7.32, 6.18], "O76": [9.02, 9.45, 6.33], "O77": [9.4, 4.67, 1.2], "O78": [1.54, 4.07, 2.99], "O79": [4.29, 4.69, 4.03], "O80": [7.11, 3.31, 0.3], "O81": [9.12, 1.01, 7.67], "O82": [9.45, 2.94, 2.91], "O83": [1.84, 4.65, 10.42], "O84": [4.72, 1.17, 9.65], "O85": [0.08, 2.43, 6.05], "O86": [3.9, 8.13, 6.25], "O87": [7.34, 0.18, 9.45], "O88": [1.24, 8.59, 7.5], "O89": [9.44, 2.98, 9.72], "O90": [2.2, 10.16, 5.4], "O91": [4.61, 0.6, 1.73], "O92": [6.28, 2.67, 7.94], "O93": [7.46, 10.18, 4.02], "O94": [10.21, 6.29, 9.2], "O95": [5.47, 7.4, 3.31], "O96": [2.14, 5.79, 5.45], "O97": [2.59, 8.63, 3.02], "O98": [5.09, 2.52, 5.4], "O99": [3.23, 5.92, 1.98], "O100": [0.41, 8.31, 4.65], "O101": [2.06, 1.15, 3.04], "O102": [4.9, 5.28, 10.12], "O103": [0.18, 9.35, 2.34], "O104": [5.09, 5.05, 6.88], "O105": [9.89, 6.76, 6.63], "Ag106": [7.36, 3.56, 2.34]}}, "gap_in_hse06_ev": 5.34, "gap_in_r2scan_ev": 4.27, "levels": [{"charges": "+3/+2", "above_valence_edge_in_hse06_ev": 0.47, "below_conduction_edge_in_hse06_ev": 4.87, "above_valence_edge_in_r2scan_ev": -1.19, "notes_on_hse06": ["Here a carrier lies mainly on the film's atoms beyond the defect's first neighbours at charge +3, in a trap that the film has anyway or that the defect made."]}, {"charges": "+2/+1", "above_valence_edge_in_hse06_ev": 0.33, "below_conduction_edge_in_hse06_ev": 5.01, "above_valence_edge_in_r2scan_ev": -0.25}, {"charges": "+1/0", "above_valence_edge_in_hse06_ev": 4.5, "below_conduction_edge_in_hse06_ev": 0.84, "above_valence_edge_in_r2scan_ev": 3.62}, {"charges": "0/−1", "above_valence_edge_in_hse06_ev": 4.43, "below_conduction_edge_in_hse06_ev": 0.91, "above_valence_edge_in_r2scan_ev": 3.56}, {"charges": "+3/+1", "above_valence_edge_in_hse06_ev": 0.4, "below_conduction_edge_in_hse06_ev": 4.94, "above_valence_edge_in_r2scan_ev": -0.72, "notes_on_hse06": ["Here a carrier lies mainly on the film's atoms beyond the defect's first neighbours at charge +3, in a trap that the film has anyway or that the defect made."]}, {"charges": "+1/−1", "above_valence_edge_in_hse06_ev": 4.46, "below_conduction_edge_in_hse06_ev": 0.88, "above_valence_edge_in_r2scan_ev": 3.59}], "vertical_levels": [{"from_charge": "+2", "to_charge": "+1", "above_valence_edge_in_hse06_ev": 1.82, "below_conduction_edge_in_hse06_ev": 3.52}, {"from_charge": "+1", "to_charge": "+2", "above_valence_edge_in_hse06_ev": -0.81, "below_conduction_edge_in_hse06_ev": 6.15, "notes_on_hse06": ["Here it lies within the valence band."]}, {"from_charge": "0", "to_charge": "+1", "above_valence_edge_in_hse06_ev": 2.98, "below_conduction_edge_in_hse06_ev": 2.36}, {"from_charge": "0", "to_charge": "−1", "above_valence_edge_in_hse06_ev": 5.57, "below_conduction_edge_in_hse06_ev": -0.23, "notes_on_hse06": ["Here it lies within the conduction band."]}, {"from_charge": "−1", "to_charge": "0", "above_valence_edge_in_hse06_ev": 3.15, "below_conduction_edge_in_hse06_ev": 2.19}], "u_by_charge_in_hse06_ev": {"+1": 4.17, "0": -0.07}, "states_in_hse06": [{"charge": "+3", "unpaired_electrons": 0, "carriers": "some trapped elsewhere in the film", "lowest_of_the_charges_tried_at_fermi_levels": "below 0.40 eV", "formation_energy_in_r2scan_ev": 1.12, "correction_included_in_hse06_ev": 2.74, "bonds_of_the_added_Ag": "O at 2.25, O at 2.29, O at 2.39, O at 2.41, Al at 2.53 Å", "new_bonds_between_anions": ["O85–O90 at 1.46 Å"], "trapped_pairs": [{"what": "two holes, in a new bond", "mainly_on": [{"atom": "O85", "from_the_added_atom_angstrom": 6.7, "bonds": "O at 1.46, Al at 1.94, Al at 2.02 Å"}, {"atom": "O90", "from_the_added_atom_angstrom": 7.2, "bonds": "O at 1.46, Al at 1.84, Mg at 2.12, Al at 2.17 Å"}]}], "other_minima": [{"uncorrected_energy_over_this_in_hse06_ev": 0.55, "unpaired_electrons": 2}, {"uncorrected_energy_over_this_in_hse06_ev": 0.9, "unpaired_electrons": 0, "carriers": "on or beside the defect"}], "unpaired_electrons_tried_in_either_method": [0, 2], "starts": {"HSE06": 4, "r²SCAN": 24}, "largest_force_ev_per_angstrom": 0.027, "relaxed_positions_of_atoms_that_moved_over_0.15_angstrom": {"Al2": [0.42, 5.25, 6.06], "Al4": [9.65, 0.77, 5.84], "Al9": [2.61, 9.24, 6.97], "Al14": [-0.05, 8.18, 6.32], "Al28": [2.98, 1.09, 9.12], "Al29": [1.77, 2.65, 7.03], "Mg31": [8.52, 3.79, 5.62], "Mg36": [0.35, 4.26, 9.27], "Mg42": [0.85, 2.31, 3.76], "O55": [2.23, 2.88, 5.24], "O58": [1.37, 1.87, 8.68], "O62": [8.42, 1.93, 5.21], "O64": [0.57, 3.95, 7.26], "O65": [10.05, 4.56, 4.64], "O66": [2.27, 0.34, 0.28], "O71": [3.4, -0.06, 7.91], "O77": [9.23, 4.69, 1.28], "O81": [9.26, 1.0, 7.61], "O82": [9.61, 2.83, 2.74], "O85": [1.08, 0.88, 6.36], "O88": [1.19, 8.43, 7.51], "O90": [2.03, 10.41, 5.68], "O94": [10.24, 6.15, 9.17], "O96": [2.06, 5.64, 5.58], "O101": [2.18, 1.02, 3.1], "O105": [9.85, 6.59, 6.58], "Ag106": [7.88, 5.46, 3.12]}}, {"charge": "+2", "unpaired_electrons": 1, "carriers": "on or beside the defect", "formation_energy_in_r2scan_ev": -0.07, "correction_included_in_hse06_ev": 1.51, "bonds_of_the_added_Ag": "O at 2.08, O at 2.13, O at 2.21, O at 2.37, O at 2.51 Å", "atoms_with_most_spin": [{"atom": "Ag106", "spin": 0.45}, {"atom": "O51", "spin": 0.19, "from_the_added_atom_angstrom": 2.1, "bonds": "Al at 1.79, Al at 1.91, Al at 2.11, Ag at 2.13 Å"}, {"atom": "O69", "spin": 0.15, "from_the_added_atom_angstrom": 2.1, "bonds": "Al at 1.80, Al at 1.82, Ag at 2.08, Mg at 2.15 Å"}, {"atom": "O77", "spin": 0.12, "from_the_added_atom_angstrom": 2.2, "bonds": "Al at 1.89, Al at 1.93, Mg at 2.13, Ag at 2.21 Å"}], "other_minima": [{"uncorrected_energy_over_this_in_hse06_ev": 0.1, "unpaired_electrons": 1, "carriers": "some trapped elsewhere in the film"}], "unpaired_electrons_tried_in_either_method": [1], "starts": {"HSE06": 3, "r²SCAN": 15}, "largest_force_ev_per_angstrom": 0.027, "relaxed_positions_of_atoms_that_moved_over_0.15_angstrom": {"Al19": [10.37, 4.71, 2.81], "Mg31": [8.77, 3.67, 5.65], "Mg41": [5.48, 2.32, 1.02], "O51": [6.08, 4.69, 2.28], "O77": [9.12, 4.82, 1.39], "O82": [9.62, 2.91, 2.78], "Ag106": [7.92, 5.26, 3.2]}}, {"charge": "+1", "unpaired_electrons": 0, "carriers": "on or beside the defect", "lowest_of_the_charges_tried_at_fermi_levels": "above 0.40 eV and below 4.46 eV", "formation_energy_in_r2scan_ev": -0.32, "correction_included_in_hse06_ev": 0.55, "bonds_of_the_added_Ag": "O at 2.25, O at 2.28, O at 2.36, O at 2.47, Al at 2.54 Å", "unpaired_electrons_tried_in_either_method": [0, 2], "starts": {"HSE06": 1, "r²SCAN": 12}, "largest_force_ev_per_angstrom": 0.015, "relaxed_positions_of_atoms_that_moved_over_0.15_angstrom": {"Ag106": [7.9, 5.45, 3.1]}}, {"charge": "0", "unpaired_electrons": 1, "carriers": "on or beside the defect", "formation_energy_in_r2scan_ev": 3.29, "bonds_of_the_added_Ag": "O at 2.29, O at 2.41, O at 2.42, Al at 2.53, Mg at 3.25 Å", "atoms_with_most_spin": [{"atom": "Ag106", "spin": 0.34}], "unpaired_electrons_tried_in_either_method": [1], "starts": {"HSE06": 1, "r²SCAN": 12}, "largest_force_ev_per_angstrom": 0.029, "relaxed_positions_of_atoms_that_moved_over_0.15_angstrom": {"Mg33": [9.75, 6.41, 0.6], "Mg36": [0.29, 4.4, 9.56], "O47": [8.31, 7.77, 3.37], "O70": [6.29, 6.84, 0.88], "O72": [7.73, 5.87, 9.69], "O77": [9.93, 4.4, 1.0], "Ag106": [7.88, 5.42, 3.07]}}, {"charge": "−1", "unpaired_electrons": 0, "carriers": "on or beside the defect", "lowest_of_the_charges_tried_at_fermi_levels": "above 4.46 eV", "formation_energy_in_r2scan_ev": 6.85, "correction_included_in_hse06_ev": -0.16, "bonds_of_the_added_Ag": "O at 2.34, O at 2.46, Al at 2.49, Al at 2.63, Al at 2.71, Mg at 2.98 Å", "unpaired_electrons_tried_in_either_method": [0], "starts": {"HSE06": 1, "r²SCAN": 11}, "largest_force_ev_per_angstrom": 0.038, "relaxed_positions_of_atoms_that_moved_over_0.15_angstrom": {"Al22": [7.03, 7.79, 2.14], "Al27": [6.6, 5.08, 0.61], "Mg33": [9.57, 6.24, 0.64], "Mg36": [0.33, 4.38, 9.56], "O47": [8.35, 7.87, 3.35], "O51": [5.65, 4.55, 2.17], "O65": [10.18, 4.75, 4.7], "O70": [6.21, 6.88, 0.8], "O72": [7.75, 5.88, 9.69], "O77": [10.09, 4.26, 0.99], "O83": [2.01, 4.75, 10.32], "O89": [9.35, 2.94, 9.59], "O102": [5.05, 5.23, 10.05], "Ag106": [7.87, 5.33, 2.91]}}]}